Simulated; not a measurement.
{"formula": "ZnCoCr4O8", "space_group": "F-43m", "property": "relaxed structure and formation energy", "method": {"name": "r²SCAN+U (U = 2.3 eV on Co and 1 eV on Cr)", "program": "dft", "known_error": "On oxides and halides with a U in our tests, it missed measured formation enthalpies by 0.03 eV per atom and volumes by 1% on average. Its competing phases and elements may have used any of our builds. Put on one zero, their energies agreed within 0.13 meV per atom in nine of ten, but about one magnetic run in fifty ended in another state."}, "notes": ["A learned potential took the relaxation's first steps, and DFT finished it. No distortion of lower symmetry was looked for, except any that an order of spins or orbitals brings, so the crystal may be unstable against one.", "The hull is built from a list of measured and predicted phases of these elements, in the same method. Most of those were relaxed by a learned potential and then loosely by DFT, which in a few left the potential's cell as it was.", "The energies of the metals with a U, and of O₂, F₂ and Cl₂, each have a shift that is fitted to measured formation enthalpies.", "A label such as O1 counts that element's sites, in the structure's order.", "The formation energy is relative to hcp Zn, Co's fitted energy, Cr's fitted energy and O₂'s fitted energy.", "Our list of phases has no other structure of this formula, so none was compared.", "The relaxed crystal is itself among the listed phases, one from the Materials Project.", "Its gap is called direct or indirect in the zone of the magnetic cell, which is twice as large as the crystal's primitive cell and folds its bands.", "In our tests on oxides, the gap in r²SCAN with a U missed measured ones by 0.5 eV on average, and was about as often too wide as too narrow.", "r²SCAN+U can choose the wrong magnetic order, or give one to a crystal that really has none."], "caution": "Some of these results are doubtful; see the notes after them.", "values": {"formation_energy_eV_per_atom": -2.195, "energy_above_hull_meV_per_atom": 1, "band_gap_eV": 2.91, "gap_is_direct": false, "least_direct_gap_eV": 2.94, "density_g_per_cm3": 5.27, "volume_Å3_per_atom": 10.35, "magnetic_order": "antiferromagnetic", "kind_of_order_is_decided_in_this_method": false, "net_moment_μB_per_formula_unit": 0.0, "dimensions_of_bonding": 3, "is_polar": false, "nearest_neighbours_Å": {"Co–O": 1.97, "Zn–O": 1.97, "Cr–O": 1.99}, "neighbours": {"Zn": "4 O at 1.97 Å [ZnO₄ tetrahedron]", "Co": "4 O at 1.97 Å [CoO₄ tetrahedron]", "Cr": "6 O (3 at 1.99 and 3 at 2.00 Å) [CrO₆ octahedron, angles 84 to 96°]", "O1": "1 Co at 1.97 Å and 3 Cr at 1.99 Å", "O2": "1 Zn at 1.97 Å and 3 Cr at 2.00 Å"}, "shortest_distances_of_other_pairs_Å": {"Cr–Cr": 2.95, "Co–Cr": 3.46, "Zn–Cr": 3.46, "Zn–Co": 3.61}, "lowest_mixture_of_other_formulas": [{"formula": "CoCr2O4", "space_group": "Fd-3m", "share_of_atoms": 0.5, "formation_energy_eV_per_atom": -2.13, "structure_is_from": "the Materials Project"}, {"formula": "ZnCr2O4", "space_group": "Fd-3m", "share_of_atoms": 0.5, "formation_energy_eV_per_atom": -2.261, "structure_is_from": "the Materials Project"}], "energy_above_that_mixture_meV_per_atom": 1}, "structure": {"cell": {"a": 8.339}, "sites": [["Zn", "4a", 0, 0, 0], ["Co", "4c", 0.25, 0.25, 0.25], ["Cr", "16e", 0.625, 0.625, 0.625], ["O", "16e", 0.3867, 0.3867, 0.3867], ["O", "16e", 0.8639, 0.8639, 0.8639]], "relaxed_in": "r²SCAN+U (U = 2.3 eV on Co and 1 eV on Cr)", "before_relaxation": {"source": "a calculated one from the Materials Project", "space_group": "F-43m", "cell": {"a": 8.481}, "sites": [["Zn", "4a", 0, 0, 0], ["Co", "4c", 0.25, 0.25, 0.25], ["Cr", "16e", 0.6249, 0.6249, 0.6249], ["O", "16e", 0.3863, 0.3863, 0.3863], ["O", "16e", 0.8636, 0.8636, 0.8636]]}}, "notes_on_the_results": {"notes": ["Through its 4 O, Zn shares corners with 12 Cr. Through its 4 O, Co shares corners with 12 Cr. Through its 6 O, Cr shares edges with 6 Cr, and corners with 3 Zn and 3 Co.", "The magnetic order is undecided, since the lowest states are too close to rank with confidence.", "The gap depends on the order: in r²SCAN+U and on the same k-points, another state, with a net moment of 3.0 μB per formula unit, has a gap that is 0.35 eV narrower.", "In its magnetic order, a distortion strains the crystal by up to 0.5% and shifts atoms by up to 0.02 Å, which is averaged out in the structure that is given.", "Occupations of the d shells' natural orbitals, out of 1 for each spin, with U = 2.3 eV on Co and 1 eV on Cr: Co, majority 1.00 × 2, 0.99 × 3 and minority 0.99 × 2, 0.10 × 2, 0.09; Cr, majority 0.98 × 3, 0.31, 0.30 and minority 0.24 × 2, 0.09 × 3.", "The electrons with a U may settle in several states, and this is the lowest that a search found in this cell."]}, "run_times": {"relaxation_and_ground_state": ["r²SCAN+U single point, 15 runs (spin-polarised): from 12 s (14 atoms, 4×4×4 k-mesh) to 30 s (28 atoms, 24 k-points, light settings) on 4 vCPUs (AMD EPYC), summing to 4.6 min.", "r²SCAN+U single point, 4 runs (spin-polarised): from 11 s (28 atoms, 32 k-points, light settings) to 69 s (28 atoms, 256 k-points) on 16 vCPUs (AMD EPYC), summing to 1.9 min.", "r²SCAN+U search for the lowest filling of the orbitals, 2 runs (spin-polarised, light settings): 40 s (28 atoms, 15 k-points) and 47 s (14 atoms, 16 k-points) on 4 vCPUs (AMD EPYC).", "r²SCAN+U relaxation, 2 runs (14 atoms, 4×4×4 k-mesh, spin-polarised, 5 steps): 22 to 39 s each on 4 vCPUs (AMD EPYC).", "r²SCAN+U relaxation, 2 runs (28 atoms, spin-polarised, 5 steps): 20 s (36 k-points) and 21 s (32 k-points) on 16 vCPUs (AMD EPYC).", "r²SCAN+U single point (14 atoms, 4×4×4 k-mesh, light settings): 11 s on 4 vCPUs (AMD EPYC).", "r²SCAN+U single point with band energies, 3 runs (28 atoms, 256 k-points, spin-polarised): from 67 s (bands at 22 k-points) to 1.7 min (bands at 86 k-points) on 16 vCPUs (AMD EPYC), summing to 4.0 min.", "Together these used 2.2 vCPU-hours."]}}